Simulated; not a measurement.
{"formula": "C6H12N2O2S", "space_group": "P-1", "property": "refractive index and optical absorption", "method": {"name": "r²SCAN+rVV10 by independent particles, moved to HSE06's gap, without excitons, local fields, phonons or spin–orbit coupling", "program": "dft", "known_error": "In our tests on three crystals of molecules or rare-gas atoms the refractive index was 6 to 9% too high, partly because their relaxed cells are denser than the measured ones."}, "notes": ["Local fields, which are strong in a molecule or a molecular ion, would lower the index most along its bonds, and can halve the birefringence, though they hardly changed a carbonate's.", "The onsets rest on HSE06's gap, which is too narrow in such crystals, and leave out excitons, which lower a real edge and so take back much of that error, or reverse it. In our two tests, that gap lay 0.3 and 0.4 eV above the measured edge of absorption.", "Coordinates of k are in the reciprocal axes of the conventional cell.", "The remaining notes are on the crystal's structure and ground state.", "In a crystal of molecules, the gap in r²SCAN+rVV10 was typically 35 to 45% narrower than by G₀W₀ in our tests."], "structure": {"cell": {"a": 5.097, "b": 8.601, "c": 9.226, "alpha": 74.2, "beta": 88.4, "gamma": 78.38}, "sites": [["C", "2i", 0.1291, 0.2112, 0.2032], ["C", "2i", 0.1325, 0.2741, 0.4543], ["C", "2i", 0.2223, 0.1461, 0.3674], ["C", "2i", 0.2477, 0.0954, 0.1096], ["C", "2i", 0.2496, 0.2175, 0.6132], ["C", "2i", 0.2589, 0.4679, 0.2232], ["H", "2i", 0.1462, 0.0345, 0.4193], ["H", "2i", 0.1867, 0.9772, 0.1535], ["H", "2i", 0.1757, 0.1481, -0.0075], ["H", "2i", 0.223, 0.7177, 0.9042], ["H", "2i", 0.1871, 0.1036, 0.6737], ["H", "2i", 0.1779, 0.3106, 0.6729], ["H", "2i", 0.2283, 0.6815, 0.632], ["H", "2i", 0.2421, 0.5081, 0.4289], ["H", "2i", 0.2748, 0.396, 0.0335], ["H", "2i", 0.4411, 0.1144, 0.3718], ["H", "2i", 0.4661, 0.0745, 0.1136], ["H", "2i", 0.4674, 0.1977, 0.6121], ["O", "2i", 0.152, 0.6901, 0.5336], ["O", "2i", 0.1567, 0.7653, 0.7984], ["N", "2i", 0.2106, 0.3692, 0.1413], ["N", "2i", 0.2255, 0.4236, 0.3724], ["S", "2i", 0.3642, 0.6463, 0.1409]], "relaxed_in": "r²SCAN+rVV10", "starting_structure": "a measured one from the Crystallography Open Database"}, "values": {"refractive_index_at_long_wavelengths": 1.72, "electronic_permittivity": 2.94, "refractive_index_at_589_nm": 1.74, "refractive_index_at_589_nm_by_polarisation": {"at 35° from a": 1.63, "at 23° from c": 1.75, "at 45° from b": 1.84}, "birefringence_at_long_wavelengths": 0.177, "birefringence_at_589_nm": 0.201, "abbe_number": 36, "onset_of_direct_absorption_at_1_per_μm_eV": 5.09, "onset_above_band_gap_eV": 0.17, "onset_of_direct_absorption_at_10_per_μm_eV": 5.31, "direct_absorption_at_589_nm_per_μm": 0, "efficiency_of_an_ideal_solar_cell_0.5_μm_thick_by_direct_absorption_percent": 0.0}, "ground_state": {"method": "r²SCAN+rVV10", "program": "dft", "energy_above_hull_meV_per_atom": 117, "magnetic_order": "none"}, "notes_on_the_results": {"notes": ["Every transition is moved up by 0.90 eV, which makes the least direct gap 4.96 eV, as in HSE06. The band gap in HSE06 is 4.92 eV, and without phonons nothing is absorbed between the two.", "The transition across r²SCAN+rVV10's least direct gap, at the zone-boundary point k = (0, 0.5, 0), is weak: its Kane energy 2|p|²/m is 0.11 eV, as a mean over polarisations. The first transition at that point whose mean Kane energy is 1 eV or more lies 0.29 eV higher.", "Some polarisation reaches 1 per μm at 5.00 eV, and at 5.36 eV all of them do, a spread of 0.36 eV. The first polarisation lies at 38° from a and the last at 34° from a, 70° apart.", "Up to 12 eV, the mean ε₂, smoothed by 0.1 eV, has peaks of 4.6 at 5.6 eV and 1.7 at 6.6 eV.", "The remaining notes are on the crystal's structure and ground state.", "Its volume ends 7% smaller than in the measured structure from which it began. The calculation leaves out thermal and zero-point expansion."]}, "run_times": {"this_property": ["HSE06 single point with band energies (46 atoms, 16 k-points, bands at 5 k-points): 22 s on 16 vCPUs (AMD EPYC).", "r²SCAN+rVV10 single point with independent-particle optics (46 atoms, 48 k-points, 24-point k-mesh for the optics, 165 bands, k·p interpolation between the k-points): 28 s on 16 vCPUs (AMD EPYC).", "r²SCAN+rVV10 single point with independent-particle optics (46 atoms, 48 k-points, 1 k-point for the optics, 66 empty bands): 22 s on 16 vCPUs (AMD EPYC).", "Together these used 19 vCPU-minutes."]}}